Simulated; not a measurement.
{"step": "Ru(cyclo[C(CHCH3)CHCHCHCHCH])(chd)* → Ru(chd)* + cyclo[C(CHCH3)CHCHCHCHCH]*", "abbreviations": {"chd": "1,3-cyclohexadiene, C6H8"}, "face": "Ru(10-11)", "about": "Part of a network of reactions for the thermal atomic layer deposition of Ru on itself. The slab was cut from the crystal at rev-vdW-DF2's lattice (a = 2.711, c = 4.276 Å), and is 6.5 Å thick, with its lowest 50% of atoms held. In rev-vdW-DF2 its surface energy is 10% above that of the lowest face that was tried, (0001). In rev-vdW-DF2's tests of this slab with Cl, CO and an adatom, a finer k-mesh than the energies' moved an energy of adsorption by up to 0.02 eV (1.0%), a wider cell (where the site was the same) by 0.008 eV (0.4%), and more held layers by 0.09 eV (4.8%), where the percentages are of those energies' mean size.", "method": "Plane-wave PAW DFT in our DFT code. rev-vdW-DF2 made the structures and vibrations, from starts that learned potentials proposed, and r²SCAN+rVV10, optB88-vdW and RPBE are single points on those structures. optB88-vdW is close kin to rev-vdW-DF2, so their agreement shows little, and RPBE has no dispersion, so it binds large fragments too weakly. A star marks what is adsorbed. Each fragment is alone in its cell on a clean face, where a film that grows is crowded and rough. Energies are electronic, with no zero-point energy unless they say so. The slab is Ru96, with its lowest 48 atoms held, in a cell of 1.59 nm² by 25 Å, with a dipole correction. Its k-mesh is 2×2 shifted for structures and 2×2 shifted for energies, which are extrapolated from a Gaussian smearing of 0.2 eV. Each energy had a search for lower electronic states. rev-vdW-DF2's also tested for a magnet, and the other methods have spin only where it found one. Wavenumbers are with the slab held still, so by the reduced mass the stretch of a bond to one of its atoms is too low, by up to about half where that atom is much the lighter. Reactants and products are each at their lowest found, and apart, from runs that aren't among those timed here. Atoms count as bonded within 1.22 times the sum of their covalent radii plus 0.1 Å, and hollows of different stacking aren't told apart.", "search": "The learned potential PET-MAD began 32 scans, and refined the lowest, which it also tried at 24 other places. Another learned potential climbed from 32 copies of the lowest tops. DFT tried 2 of the lowest paths, and a lower one may exist. Moves between sites and conformers are taken to be faster than the step. One calculator jumped between all these structures, which is the likely cause of any warning on its trajectory's energy.", "known_errors": ["Against 15 barriers of small molecules on Ru, Rh, Ir and NiAl, derived from measurements (three are those of functionals that match molecular beams, one of them RPBE), the mean absolute error was 0.41 eV (46% of the mean size) in rev-vdW-DF2, 0.50 (55%) in r²SCAN+rVV10, 0.35 (39%) in optB88-vdW and 0.16 (18%) in RPBE. On average rev-vdW-DF2 put the 7 from the gas 0.56 eV (77%) too low, the 5 splittings on the surface 0.29 eV (31%) too low and the 3 recombinations 0.28 eV (22%) too high. In rev-vdW-DF2, 29 differences between them of over 0.2 eV (0.87 on average) were 58% off, and 86% had the right sign. So rev-vdW-DF2 missed our pass mark (0.2 eV and 25%, with differences under 50% off and 85% right in sign). RPBE met it. Trends between faces are barely tested. No measured case had a halogen, a precursor or a large ligand, or was on Mo or a silicide.", "In all 26 whole reactions that were checked against tabulated enthalpies (of metal halides, carbonyls and RuO₄), all four methods put the way from the gaseous precursor to the film too far uphill, by a mean 1.6 to 1.9 eV a molecule (47% to 57% of the mean size). Their spread doesn't show this error, and how it's shared among the steps is unknown.", "A random 162 steps were searched again on PET-MAD alone, about three times as hard and from another seed. In rev-vdW-DF2 its top was over 0.1 eV lower (about 14% of a typical barrier) in 24, and that much higher in 11. Only 10 of the lower ones were converged saddles that lead to the products, and those were at most 0.5 eV lower.", "As a test of the program alone, VASP made r²SCAN+rVV10 single points on the same structures for 1099 steps of smaller fragments without spin. Its barriers differed from our DFT code's by a mean 0.004 eV (0.6% of their mean size), and by at most 0.03."], "top_above_the_reactants_eV": {"rev-vdW-DF2": 0.29, "r²SCAN+rVV10": 0.19, "optB88-vdW": 0.39, "RPBE": 0.49, "range": "0.30 eV, 88% of their mean size (0.20 eV without RPBE)"}, "reaction_energy_eV": {"rev-vdW-DF2": -0.33, "r²SCAN+rVV10": -0.34, "optB88-vdW": -0.39, "RPBE": -0.52, "range": "0.19 eV, 48% of their mean size (0.06 eV without RPBE)", "signs": "agree"}, "rates": {"about": "By transition-state theory, at kT/h over the highest in free energy of the top and the two sides, with no tunnelling, diffusion or count of equivalent paths. Where two fragments meet, a constant is per site, and is to be multiplied by both coverages. The adsorbate's atoms vibrate harmonically on a rigid slab, with imaginary modes and those under 50 cm⁻¹ raised to that, which understates the entropy of what is loosely bound.", "°C": [200, 300, 400], "forward": {"rev-vdW-DF2_zero_point_change_to_the_top_eV": -0.04, "rev-vdW-DF2_prefactor_over_the_top_at_300_°C_per_s": "2.7e+12", "log10_rate_constant_per_s": {"rev-vdW-DF2": [9.8, 10.3, 10.6], "r²SCAN+rVV10": [10.8, 11.1, 11.3], "optB88-vdW": [8.8, 9.4, 9.9], "RPBE": [7.6, 8.5, 9.1], "range": [3.2, 2.6, 2.2], "range_without_RPBE": [2.0, 1.7, 1.4]}}, "backward": {"rev-vdW-DF2_zero_point_change_to_the_top_eV": -0.07, "rev-vdW-DF2_prefactor_over_the_top_at_300_°C_per_s": "9.0e+11", "log10_rate_constant_per_s": {"rev-vdW-DF2": [6.2, 7.2, 7.9], "r²SCAN+rVV10": [7.0, 7.9, 8.5], "optB88-vdW": [4.4, 5.7, 6.7], "RPBE": [2.0, 3.7, 4.9], "range": [5.0, 4.2, 3.6], "range_without_RPBE": [2.6, 2.2, 1.8]}}}, "in_rev-vdW-DF2": {"apart": {"Ru(cyclo[C(CHCH3)CHCHCHCHCH])(chd)*": "Ru to 4 Ru; C to 1 Ru (×6); C to 2 Ru (×2)", "Ru(chd)*": "Ru to 5 Ru; C to 1 Ru (×3)", "cyclo[C(CHCH3)CHCHCHCHCH]*": "C to 1 Ru (×6)"}, "along_the_path": {"before": {"eV_against_the_top_on_the_structures_mesh": -0.23, "parting_Ru1–C2_Å": 2.74, "bonded": "Ru to 4 Ru; C to 1 Ru (×8); C to 2 Ru (×2); H to 1 Ru"}, "top": {"eV_against_the_top_on_the_structures_mesh": 0.0, "parting_Ru1–C2_Å": 2.6, "bonded": "Ru to 4 Ru; C to 1 Ru (×7); C to 2 Ru (×2); H to 1 Ru"}}, "at_the_top": {"bonds_to_the_slab_Å": {"Ru1–Ru(s)": [2.43, 2.46, 2.72, 2.73], "C8–Ru(s)": [2.18], "C9–Ru(s)": [2.16], "C11–Ru(s)": [2.37], "C13–Ru(s)": [2.22], "C15–Ru(s)": [2.18], "C17–Ru(s)": [2.42, 2.44], "C19–Ru(s)": [2.16], "C21–Ru(s)": [2.36, 2.42], "C23–Ru(s)": [2.16], "H30–Ru(s)": [1.97]}, "own_bonds_Å": {"Ru1–C6": 2.39, "C2–C6": 1.52, "C6–C8": 1.46, "C8–C9": 1.47, "C9–C11": 1.45, "C11–C13": 1.44, "C13–C15": 1.47, "C8–C17": 1.45, "C15–C17": 1.45, "C19–C21": 1.45, "C21–C23": 1.45, "C23–C25": 1.52, "C25–C28": 1.53, "C28–H30": 1.14, "Ru1–C31": 2.16, "C19–C31": 1.48, "C28–C31": 1.53}, "bader_charge_e": -0.93, "bader_charges_e": {"Ru1": 0.22, "C2": -0.02, "C6": -0.16, "C8": -0.09, "C9": -0.12, "C11": -0.11, "C13": -0.13, "C15": -0.12, "C17": -0.13, "C19": -0.12, "C21": -0.18, "C23": -0.14, "C25": 0.06, "C28": 0.01, "C31": -0.14}, "work_function_eV": {"clean": 5.2, "with_it": 3.82}, "d_band_centre_of_the_bonded_atoms_when_clean_eV": -1.38, "largest_move_of_a_slab_atom_Å": 0.22, "wavenumbers_cm-1": "24i 72 80 102 107 131 137 159 174 188 214 233 250 261 278 298 302 324 385 393 399 421 467 504 511 516 526 531 549 623 672 707 746 765 780 798 804 827 833 846 859 862 872 892 925 928 942 955 967 978 983 998 1029 1037 1075 1102 1107 1120 1147 1168 1174 1205 1236 1244 1286 1297 1300 1313 1326 1339 1350 1352 1363 1379 1402 1403 1409 1435 1443 2423 2563 2675 2793 2875 2900 2915 2931 2953 2993 3001 3011 3016 3036 3045 3063 3072", "structure_Å": "Ru1 0.00 0.00 1.54; C2 1.54 -0.10 3.63; H3 1.46 0.90 3.12; H4 0.68 -0.23 4.30; H5 2.45 0.00 4.26; C6 1.68 -1.27 2.66; H7 1.15 -2.17 2.98; C8 3.02 -1.53 2.15; C9 4.03 -0.47 2.11; H10 3.83 0.44 2.67; C11 5.42 -0.85 1.96; H12 6.16 -0.11 2.28; C13 5.84 -2.23 1.89; H14 6.81 -2.46 2.34; C15 4.82 -3.29 1.89; H16 5.09 -4.23 2.38; C17 3.42 -2.92 1.96; H18 2.73 -3.69 2.32; C19 -1.07 2.66 2.16; H20 -0.21 3.19 2.60; C21 -2.15 3.51 1.70; H22 -1.96 4.63 1.73; C23 -3.54 3.11 1.84; H24 -4.24 3.97 1.99; C25 -3.80 1.99 2.83; H26 -4.82 1.59 2.69; H27 -3.76 2.42 3.85; C28 -2.78 0.85 2.74; H29 -2.91 0.15 3.58; H30 -3.13 0.20 1.86; C31 -1.32 1.29 2.66; H32 -0.81 1.12 3.62; Ru(s) -0.39 -1.61 -0.28; Ru(s) 1.49 0.67 -0.27; Ru(s) -0.49 2.26 0.12; Ru(s) -2.30 0.09 0.08; Ru(s) 2.16 -1.87 0.18; Ru(s) 4.06 0.20 0.06; Ru(s) 6.08 -1.54 -0.21; Ru(s) 4.31 -3.60 -0.21; Ru(s) -1.41 4.74 -0.25; Ru(s) -3.19 2.64 -0.24"}}, "notes": ["Whatever has over nine atoms other than H is in a wider cell than the rest. Each energy is taken against its own cell's clean slab."], "doubts": ["Some of these results are doubtful; see the notes after them."], "notes_on_the_results": {"doubts": ["Ru(cyclo[C(CHCH3)CHCHCHCHCH])(chd)* has a ring that lies on the slab, and holds its Ru by only one carbon, so it's well on the way to splitting.", "Ru(chd)* has a ring that lies on the slab, and holds its Ru by only one carbon, so it's well on the way to splitting."]}, "run_times": ["a search for a fragment's poses with the learned potential PET-MAD (128 atoms): 2,632 s on 16 vCPUs (Intel Xeon).", "a search for a step's saddles with the learned potential PET-MAD (128 atoms): 2,954 s on 16 vCPUs (Intel Xeon).", "rev-vdW-DF2 search for a saddle and its ends in our DFT code, with the learned potential PET-MAD choosing the steps, 2 runs (128 atoms): 414 to 3,484 s each on 16 vCPUs (AMD EPYC).", "rev-vdW-DF2 relaxation of a slab in our DFT code (96 atoms): 107 s on 16 vCPUs (Intel Xeon).", "rev-vdW-DF2 single point on a slab in our DFT code, with a search for lower electronic states, 3 runs (96 to 128 atoms): 45 to 635 s each on 16 vCPUs (AMD EPYC, Intel Xeon).", "r²SCAN+rVV10 single point on a slab in our DFT code, with a search for lower electronic states, 2 runs (96 to 128 atoms): 422 to 1,184 s each on 16 vCPUs (Intel Xeon).", "optB88-vdW single point on a slab in our DFT code, with a search for lower electronic states, 2 runs (96 to 128 atoms): 58 to 73 s each on 16 vCPUs (AMD EPYC).", "RPBE single point on a slab in our DFT code, with a search for lower electronic states, 2 runs (96 to 128 atoms): 39 to 93 s each on 16 vCPUs (AMD EPYC).", "searches for saddles and their ends with a learned potential, and not DFT (128 atoms): 37 s on one shared H100.", "rev-vdW-DF2 force constants of an adsorbate by finite differences in our DFT code, 6 runs (128 atoms): 1,091 to 3,914 s each on 16 vCPUs (AMD EPYC, Intel Xeon)."]}